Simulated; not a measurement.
{"formula": "KErSnBr6", "space_group": "P312", "property": "band gap", "method": {"name": "HSE06, without phonons or spin–orbit coupling, but for the values that name the coupling", "program": "our DFT code"}, "notes": ["HSE06's band edges were sought on its k-mesh, at points where the ground state's bands lie at or near their edges, and where its own levels pointed to a narrower gap. So a place that symmetry doesn't fix is usually taken from those bands, and is only rough.", "Real 4f levels can lie within the gap, and absorb light below it.", "Coordinates of k are in the reciprocal axes of the conventional cell.", "The remaining notes are on the crystal's structure and ground state.", "Er is calculated as trivalent, with its 4f electrons held in the core, so their moment and levels are left out. Its PAW file is pslibrary's, regenerated with an added f projector that was set by agreement with VASP.", "The ground state's values with spin–orbit coupling are our DFT code's without it, plus the changes that VASP finds in r²SCAN, since our DFT code can't add it with our PAW files that hold 4f electrons in the core."], "caution": "The crystal's structure or ground state is in some doubt; see the notes after the results.", "values": {"band_gap_eV": 4.27, "gap_type": "indirect, but nearly direct", "valence_top_at": "near k = (0.67, −0.33, 0.21)", "conduction_bottom_at": "A", "least_direct_gap_eV": 4.28, "least_direct_gap_at": "near k = (0.67, −0.33, 0.21)", "band_gap_with_spin_orbit_eV": 4.02, "least_direct_gap_with_spin_orbit_eV": 4.03}, "structure": {"cell": {"a": 7.434, "c": 6.734}, "sites": [["K", "1a", 0, 0, 0], ["Er", "1d", "1/3", "2/3", 0.5], ["Sn", "1f", "2/3", "1/3", 0.5], ["Br", "6l", 0.0203, 0.3749, 0.2613]], "relaxed_in": "r²SCAN+rVV10", "starting_structure": "a calculated one from the Alexandria database"}, "ground_state": {"method": "r²SCAN+rVV10", "program": "our DFT code", "energy_above_hull_meV_per_atom": 25, "band_gap_eV": 3.77, "band_gap_with_spin_orbit_eV": 3.52, "magnetic_order_without_4f_moments": "none"}, "notes_on_the_results": {"notes": ["The gap with spin–orbit coupling is HSE06's, less the 0.25 eV that the coupling takes from the gap in VASP's r²SCAN on this structure. That is only an estimate, and may be too wide, since VASP's band edges weren't searched for. The least direct gap with it is estimated in the same way. The coupling can't be added in our DFT code, since our PAW files with 4f electrons in the core are only scalar-relativistic.", "The remaining notes are on the crystal's structure and ground state.", "The ground state's band edges weren't searched for again with spin–orbit coupling, so its gap with that may be too wide."], "on_the_method": {"known_error": "In our tests on ten ionic halides to which it gave 4 to 6 eV, HSE06 was 1.1 to 2.6 eV narrower than the measured band gap."}}, "run_times": {"this_property": ["Our DFT code, HSE06 single point with band energies (9 atoms, 3×3×3 k-mesh, bands at 4 k-points): 83 s on 16 vCPUs (Intel Xeon)."]}}